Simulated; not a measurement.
{"formula": "Ag4HgGe2S7", "space_group": "Cc", "property": "core-level shift in X-ray photoemission", "of": {"line": "S 2p", "reference": "2H-TaS₂, in space group 194"}, "method": {"name": "r²SCAN without spin–orbit coupling, with a core electron taken out of one atom in a supercell of 84 atoms, and the valence electrons relaxed (ΔSCF). Our own script subtracts the reference crystal's result", "program": "VASP 6.6.1, with our DFT code and pydefect 0.10.1 for a charged supercell's images", "known_error": "In our tests on 31 lines of mostly covalent crystals with a gap and no oxygen or halogen, it missed the measured shifts by 0.3 eV on average, usually too high, and by about 0.9 in diamond, AlN and ZnS, while in ionic oxides most shifts were about 1 eV too high."}, "notes": ["The hole leaves the supercell charged. The screening part includes a correction of +0.23 eV for its periodic images, with the electrons' permittivity of 6.9 to 7.7 that our DFT code gives in r²SCAN.", "Counted from the valence band's top, as the known error's measurements of such crystals are too, a shift tells as much of that top as of the atom's charge. Counted from the Fermi level, as most spectra are, the line would lie higher by up to that top's real distance from the conduction band. The top is r²SCAN's, whose error differs between kinds of state, so a small shift between two crystals with unlike tops may be the functional's.", "The sites of S are numbered as the structure lists them, and a value without a site is the mean over its atoms.", "A positive shift is a higher binding energy than the reference's. The initial-state part is from the level's depth in the ground state, and the screening part is positive where the hole is screened less well than in the reference. Satellites, vibrations and surfaces are left out.", "The level's depth is from the crystal's own cell, and the screening part from two runs of the supercell with the same settings, with the hole and without. There the hole's atom is a species of its own, and the others may have softer PAW files.", "The reference was calculated at its measured structure.", "The remaining notes are on the crystal's structure and ground state.", "r²SCAN puts Cu's and Ag's filled d levels too high, so such a compound's gap is typically 0.6 to 1.1 eV too narrow, and can close."], "structure": {"cell": {"a": 17.621, "b": 6.818, "c": 10.585, "beta": 92.79}, "sites": [["Ag", "4a", 0, 0.1067, 0], ["Ag", "4a", 0.0644, 0.2815, 0.3645], ["Ag", "4a", 0.2144, 0.3136, 0.0716], ["Ag", "4a", 0.2775, 0.1711, 0.4555], ["Hg", "4a", 0.4293, 0.1648, 0.186], ["Ge", "4a", 0.1385, 0.179, 0.7119], ["Ge", "4a", 0.3487, 0.3291, 0.7844], ["S", "4a", 0.0495, 0.3299, 0.8215], ["S", "4a", 0.1074, 0.1254, 0.1683], ["S", "4a", 0.1638, 0.3384, 0.5404], ["S", "4a", 0.2439, 0.1703, 0.8556], ["S", "4a", 0.3147, 0.3594, 0.2522], ["S", "4a", 0.3902, 0.1855, 0.6122], ["S", "4a", 0.4342, 0.2882, 0.9418]], "relaxed_in": "r²SCAN", "starting_structure": "a calculated one from the Materials Project"}, "values": {"binding_energy_from_the_valence_band_top_eV": 161.44, "binding_energy_shift_eV": 0.63, "initial_state_part_eV": 0.25, "screening_part_eV": 0.38, "binding_energy_from_the_valence_band_top_by_site_eV": {"S1": 161.43, "S2": 161.24, "S3": 161.24, "S4": 161.94, "S5": 161.51, "S6": 161.42, "S7": 161.28}, "binding_energy_shift_by_site_eV": {"S1": 0.62, "S2": 0.43, "S3": 0.43, "S4": 1.12, "S5": 0.7, "S6": 0.61, "S7": 0.47}, "initial_state_part_by_site_eV": {"S1": 0.33, "S2": -0.04, "S3": -0.06, "S4": 0.78, "S5": 0.38, "S6": 0.3, "S7": 0.06}, "screening_part_by_site_eV": {"S1": 0.29, "S2": 0.47, "S3": 0.49, "S4": 0.35, "S5": 0.32, "S6": 0.31, "S7": 0.41}, "counted_from": "the valence band's top", "reference_counted_from": "the Fermi level"}, "ground_state": {"method": "r²SCAN", "program": "our DFT code", "energy_above_hull_meV_per_atom": 3, "magnetic_order": "none"}, "run_times": {"this_property": ["Our DFT code, r²SCAN DFPT permittivity and Born charges with their ground state (28 atoms, 60 k-points, further k-points of its own for the field's response): 5.5 min on 16 vCPUs (AMD EPYC).", "pydefect, image-charge correction: 2 s on 4 vCPUs (AMD EPYC).", "Its runs, timed or not, include those on its reference."]}}